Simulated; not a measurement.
{"material": "amorphous Fe₈₅P₁₀Co₅", "nominal_atomic_percent": {"Co": 5.0, "Fe": 85.0, "P": 10.0}, "how_its_cells_were_made": "The learned potential PET-OMat-S 1.0 cooled 4 melts of about 100 atoms (starting temperature 1600 to 1700 K) at 17 to 19 K/ps, with its pressure corrected to DFT's, to 45% of their starting temperature, and then to 300 K in a few ps. VASP, in r²SCAN at one k-point, with collinear spin from a ferromagnetic start, then relaxed each glass's atoms and volume at 0 K. So fast a quench leaves more disorder than a real glass has, and the composition may really crystallise or unmix.", "cell": "Number 3 of 4. One cell's values scatter about the glass's.", "atoms_in_the_cell": {"Co": 5, "Fe": 87, "P": 11}, "structure": {"method": "A learned potential's quench, relaxed in r²SCAN by VASP.", "cubic_cell_side_angstrom": 10.729, "positions_angstrom": {"Co": [[8.13, 8.77, 1.08], [9.33, 2.72, 1.11], [0.53, 3.98, 4.7], [3.42, 6.71, 2.7], [6.42, 5.19, 6.11]], "Fe": [[1.86, 8.11, 1.34], [9.88, 4.88, 10.35], [3.51, 2.29, 3.05], [2.55, 1.89, 0.9], [4.37, 8.46, 4.79], [1.11, 6.06, 3.08], [2.0, 10.49, 2.68], [6.14, 3.06, 9.54], [1.46, 9.86, 8.42], [8.17, 2.04, 7.12], [2.75, 4.35, 4.27], [6.47, 6.91, 10.61], [5.32, 2.93, 1.42], [10.33, 7.02, 1.23], [7.36, 9.22, 9.4], [0.62, 7.06, 9.54], [10.43, 6.03, 5.18], [5.92, 0.87, 6.21], [7.01, 1.36, 0.68], [5.97, 1.45, 3.51], [3.05, 6.24, 8.31], [4.05, 6.79, 0.4], [1.7, 1.7, 4.37], [8.59, 9.41, 4.14], [1.82, 2.92, 6.57], [9.67, 8.76, 8.39], [9.97, 2.44, 3.46], [4.95, 6.15, 4.32], [1.14, 3.55, 2.16], [8.81, 7.13, 9.99], [9.19, 7.96, 6.06], [4.23, 8.92, 2.26], [2.46, 1.5, 8.83], [7.89, 4.74, 8.48], [4.22, 10.15, 8.89], [1.39, 5.25, 6.82], [5.9, 5.45, 2.08], [0.28, 1.08, 1.73], [6.38, 7.79, 2.74], [7.3, 7.26, 7.84], [7.6, 3.12, 2.83], [6.88, 7.68, 5.25], [3.51, 4.54, 1.97], [0.82, 7.82, 6.95], [10.31, 2.02, 5.89], [10.21, 9.38, 2.13], [3.46, 3.64, 8.16], [10.65, 1.38, 8.35], [4.56, 1.37, 10.31], [9.87, 6.19, 7.91], [1.91, 9.64, 5.45], [5.05, 7.86, 8.97], [2.56, 6.8, 5.39], [8.58, 0.6, 2.45], [3.2, 8.51, 7.26], [3.95, 0.11, 4.27], [0.55, 2.92, 10.38], [5.85, 3.29, 7.21], [8.27, 1.09, 4.84], [10.58, 0.14, 4.09], [5.54, 9.28, 6.93], [7.59, 4.24, 0.48], [9.68, 4.81, 2.63], [0.23, 8.35, 4.37], [4.94, 6.95, 6.7], [9.07, 7.21, 3.41], [2.74, 8.25, 9.76], [5.46, 9.4, 0.19], [0.2, 9.2, 10.6], [10.15, 10.16, 6.36], [4.13, 2.42, 5.47], [1.55, 5.58, 0.59], [5.26, 3.89, 3.87], [9.1, 0.18, 0.0], [5.42, 5.41, 8.57], [8.87, 3.86, 5.19], [2.85, 10.27, 0.26], [3.18, 3.91, 10.43], [10.25, 3.73, 7.82], [7.75, 9.87, 6.62], [3.46, 0.25, 6.63], [7.46, 5.46, 3.88], [6.58, 0.77, 8.86], [4.54, 0.51, 1.81], [8.65, 2.5, 9.54], [6.28, 9.93, 4.42], [3.98, 4.83, 6.26]], "P": [[4.61, 1.65, 8.02], [8.04, 6.4, 1.51], [1.3, 0.73, 6.67], [8.42, 5.86, 6.25], [8.73, 0.21, 8.42], [6.82, 2.84, 5.2], [0.91, 0.63, 10.29], [1.3, 4.75, 9.09], [2.36, 8.41, 3.61], [6.58, 10.11, 2.14], [5.26, 4.8, 0.04]]}}, "density": {"method": "The volume that VASP's r²SCAN gave after the learned potential's quench.", "known_error": "Against 31 measured amorphous metals it was 3% high on average, and its root-mean-square error in a change was 9%.", "g_per_cm3": 7.39}}